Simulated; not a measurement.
{"formula": "La2Ru3PtGe4", "space_group": "P-4m2", "property": "Bader charges", "method": {"name": "r²SCAN, with Bader's analysis of the density", "program": "our DFT code", "known_error": "In our tests on over 100 crystals, our DFT code's and VASP's mean charges of an element differed by 0.01 e in the median, and by about 0.3 e at most, in perchlorates, where our DFT code's match a calculation with all the electrons."}, "notes": ["Sites are numbered by element in the order of the structure's list, and are given only where an element's atoms differ by 0.05 e or more.", "A Bader charge is not an oxidation state: in a salt it's usually smaller, and in an alloy it also counts how the atoms share the space.", "Our own script averages the atoms' charges, and gives any maximum of the density on a bond between two like atoms of a non-metal or metalloid to those atoms.", "Electrons between the atoms, as in an electride, count as an atom's unless the density has a maximum there.", "The values leave out spin–orbit coupling."], "values": {"mean_charges_e": {"La": 1.59, "Ru": -0.54, "Pt": -1.02, "Ge": -0.13}, "charges_of_unlike_sites_e": {"Ru1": -0.61, "Ru2": -0.6, "Ru3": -0.41, "Ge1": -0.07, "Ge2": -0.2}, "mean_basin_volumes_Å3": {"La": 21.2, "Ru": 18.8, "Pt": 21.9, "Ge": 17.1}}, "structure": {"cell": {"a": 4.261, "c": 10.407}, "sites": [["La", "2g", 0, 0.5, 0.2419], ["Ru", "1a", 0, 0, 0], ["Ru", "1b", 0.5, 0.5, 0], ["Ru", "1c", 0.5, 0.5, 0.5], ["Pt", "1d", 0, 0, 0.5], ["Ge", "2g", 0, 0.5, 0.6248], ["Ge", "2g", 0, 0.5, 0.8878]], "relaxed_in": "r²SCAN", "starting_structure": "a calculated one, made by putting other elements into a structure from the Materials Project or the Crystallography Open Database and relaxing it with the learned potential PET-OMat"}, "ground_state": {"method": "r²SCAN", "program": "our DFT code", "energy_above_hull_meV_per_atom": 21, "magnetic_order": "none"}, "run_times": {"this_property": ["Our DFT code, r²SCAN single point with Bader charges (10 atoms, 486 k-points): 52 s on 4 vCPUs (AMD EPYC)."]}}